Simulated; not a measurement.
{"series": "A metal's adatom takes a ligand from the terrace and desorbs (the metal and its face: Re on Re(0001); the element that it takes: Cl; the atoms of that element that it already has: 1; its other ligands, which are O atoms: 0)", "what_changes": "the atoms of that element on the cell's terrace", "about": "These values are gathered from the members' own records, and the series may have further members that aren't given here. A pair of members is compared in the methods that have both. The methods disagree on it if two put it in opposite orders, each by more than any stated margin, and it's otherwise too close to tell if one is within that margin. Signs are counted likewise. A percentage is null where the mean size is within the margin. Agreement between methods doesn't show that they're right.", "quantities": [{"quantity": "the barrier to the ligand's uptake, from the lowest earlier minimum, in eV", "methods_and_checks": ["Plane-wave PAW DFT on slabs in the DFT code, with no zero-point terms. A learned potential proposed the structures, r²SCAN+rVV10 converged them, and any other method is a single point on those. This sort of step hasn't been checked against measurements. In a related check of 14 measured bonds of H, O, Cl and I atoms to metals, r²SCAN+rVV10 overbound by a mean 12% (28% in the four with a halogen), where RPBE erred by 5%. RPBE has no dispersion term, so can put a state that dispersion binds, as it does a large adsorbed molecule, far too high. The methods' agreement is therefore also counted without it. Each member's path starts from just one arrangement. So a difference of several tenths of an eV, or as much as a barrier itself, may only reflect the side from which the ligand comes, or a missed path."], "members": [{"member": "1", "note": "Its own record lists a doubt.", "r²SCAN+rVV10": 0.77, "rev-vdW-DF2": 0.71, "RPBE": 0.7}, {"member": "4", "note": "Its own record lists a doubt. The barrier counts from before a move of 2.4 Å to the path's start, whose own saddle wasn't located. ", "r²SCAN+rVV10": 0.66, "rev-vdW-DF2": 0.59, "RPBE": 0.57}], "agreement": {"margin": 0.03, "all methods but RPBE": {"on_each_member's_sign": {"agree": 2, "disagree": 0}, "on_each_pair's_order": {"agree": 1, "disagree": 0}}, "all methods": {"on_each_member's_sign": {"agree": 2, "disagree": 0}, "on_each_pair's_order": {"agree": 1, "disagree": 0}}, "rev-vdW-DF2 against r²SCAN+rVV10": {"on_each_member's_sign": {"agree": 2, "disagree": 0}, "on_each_pair's_order": {"agree": 1, "disagree": 0}, "mean_difference": -0.065, "mean_absolute_difference_as_percent_of_the_mean_size": 9.1, "mean_absolute_difference_in_changes_between_members_as_percent_of_their_mean_size": 9.1}, "RPBE against r²SCAN+rVV10": {"on_each_member's_sign": {"agree": 2, "disagree": 0}, "on_each_pair's_order": {"agree": 1, "disagree": 0}, "mean_difference": -0.08, "mean_absolute_difference_as_percent_of_the_mean_size": 11.2, "mean_absolute_difference_in_changes_between_members_as_percent_of_their_mean_size": 18.2}}}, {"quantity": "the reaction energy of the ligand's uptake, to the lowest adsorbed product found, in eV", "methods_and_checks": ["Plane-wave PAW DFT on slabs in the DFT code, with no zero-point terms. A learned potential proposed the structures, r²SCAN+rVV10 converged them, and any other method is a single point on those. This sort of step hasn't been checked against measurements. In a related check of 14 measured bonds of H, O, Cl and I atoms to metals, r²SCAN+rVV10 overbound by a mean 12% (28% in the four with a halogen), where RPBE erred by 5%. RPBE has no dispersion term, so can put a state that dispersion binds, as it does a large adsorbed molecule, far too high. The methods' agreement is therefore also counted without it."], "members": [{"member": "1", "note": "Its own record lists a doubt.", "r²SCAN+rVV10": 0.27, "rev-vdW-DF2": 0.19, "RPBE": 0.31}, {"member": "4", "note": "Its own record lists a doubt.", "r²SCAN+rVV10": -0.02, "rev-vdW-DF2": -0.08, "RPBE": 0.03}], "agreement": {"margin": 0.03, "all methods but RPBE": {"on_each_member's_sign": {"agree": 1, "disagree": 0, "too_close_to_tell": 1}, "on_each_pair's_order": {"agree": 1, "disagree": 0}}, "all methods": {"on_each_member's_sign": {"agree": 1, "disagree": 0, "too_close_to_tell": 1}, "on_each_pair's_order": {"agree": 1, "disagree": 0}}, "rev-vdW-DF2 against r²SCAN+rVV10": {"on_each_member's_sign": {"agree": 1, "disagree": 0, "too_close_to_tell": 1}, "on_each_pair's_order": {"agree": 1, "disagree": 0}, "mean_difference": -0.07, "mean_absolute_difference_as_percent_of_the_mean_size": 48.3, "mean_absolute_difference_in_changes_between_members_as_percent_of_their_mean_size": 6.9}, "RPBE against r²SCAN+rVV10": {"on_each_member's_sign": {"agree": 1, "disagree": 0, "too_close_to_tell": 1}, "on_each_pair's_order": {"agree": 1, "disagree": 0}, "mean_difference": 0.045, "mean_absolute_difference_as_percent_of_the_mean_size": 31.0, "mean_absolute_difference_in_changes_between_members_as_percent_of_their_mean_size": 3.4}}}, {"quantity": "the desorption energy of the lowest adsorbed product found, in eV", "methods_and_checks": ["Plane-wave PAW DFT on slabs in the DFT code, with no zero-point terms. A learned potential proposed the structures, r²SCAN+rVV10 converged them, and any other method is a single point on those. This sort of step hasn't been checked against measurements. In a related check of 14 measured bonds of H, O, Cl and I atoms to metals, r²SCAN+rVV10 overbound by a mean 12% (28% in the four with a halogen), where RPBE erred by 5%. RPBE has no dispersion term, so can put a state that dispersion binds, as it does a large adsorbed molecule, far too high. The methods' agreement is therefore also counted without it."], "members": [{"member": "1", "note": "Its own record lists a doubt.", "r²SCAN+rVV10": 5.89, "rev-vdW-DF2": 6.16, "RPBE": 4.48}, {"member": "4", "note": "Its own record lists a doubt.", "r²SCAN+rVV10": 5.91, "rev-vdW-DF2": 6.25, "RPBE": 4.49}], "agreement": {"margin": 0.03, "all methods but RPBE": {"on_each_member's_sign": {"agree": 2, "disagree": 0}, "on_each_pair's_order": {"agree": 0, "disagree": 0, "too_close_to_tell": 1}}, "all methods": {"on_each_member's_sign": {"agree": 2, "disagree": 0}, "on_each_pair's_order": {"agree": 0, "disagree": 0, "too_close_to_tell": 1}}, "rev-vdW-DF2 against r²SCAN+rVV10": {"on_each_member's_sign": {"agree": 2, "disagree": 0}, "on_each_pair's_order": {"agree": 0, "disagree": 0, "too_close_to_tell": 1}, "mean_difference": 0.305, "mean_absolute_difference_as_percent_of_the_mean_size": 5.2, "mean_absolute_difference_in_changes_between_members_as_percent_of_their_mean_size": null}, "RPBE against r²SCAN+rVV10": {"on_each_member's_sign": {"agree": 2, "disagree": 0}, "on_each_pair's_order": {"agree": 0, "disagree": 0, "too_close_to_tell": 1}, "mean_difference": -1.41, "mean_absolute_difference_as_percent_of_the_mean_size": 24.0, "mean_absolute_difference_in_changes_between_members_as_percent_of_their_mean_size": null}}}, {"quantity": "the reaction energy, to the product in the gas, in eV", "methods_and_checks": ["Plane-wave PAW DFT on slabs in the DFT code, with no zero-point terms. A learned potential proposed the structures, r²SCAN+rVV10 converged them, and any other method is a single point on those. This sort of step hasn't been checked against measurements. In a related check of 14 measured bonds of H, O, Cl and I atoms to metals, r²SCAN+rVV10 overbound by a mean 12% (28% in the four with a halogen), where RPBE erred by 5%. RPBE has no dispersion term, so can put a state that dispersion binds, as it does a large adsorbed molecule, far too high. The methods' agreement is therefore also counted without it."], "members": [{"member": "1", "note": "Its own record lists a doubt.", "r²SCAN+rVV10": 6.16, "rev-vdW-DF2": 6.35, "RPBE": 4.79}, {"member": "4", "note": "Its own record lists a doubt.", "r²SCAN+rVV10": 5.89, "rev-vdW-DF2": 6.17, "RPBE": 4.53}], "agreement": {"margin": 0.03, "all methods but RPBE": {"on_each_member's_sign": {"agree": 2, "disagree": 0}, "on_each_pair's_order": {"agree": 1, "disagree": 0}}, "all methods": {"on_each_member's_sign": {"agree": 2, "disagree": 0}, "on_each_pair's_order": {"agree": 1, "disagree": 0}}, "rev-vdW-DF2 against r²SCAN+rVV10": {"on_each_member's_sign": {"agree": 2, "disagree": 0}, "on_each_pair's_order": {"agree": 1, "disagree": 0}, "mean_difference": 0.235, "mean_absolute_difference_as_percent_of_the_mean_size": 3.9, "mean_absolute_difference_in_changes_between_members_as_percent_of_their_mean_size": 33.3}, "RPBE against r²SCAN+rVV10": {"on_each_member's_sign": {"agree": 2, "disagree": 0}, "on_each_pair's_order": {"agree": 1, "disagree": 0}, "mean_difference": -1.36, "mean_absolute_difference_as_percent_of_the_mean_size": 22.7, "mean_absolute_difference_in_changes_between_members_as_percent_of_their_mean_size": 3.7}}}]}